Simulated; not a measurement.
{"formula": "Sr3Ag7Sb4", "space_group": "C2/m", "property": "plasma frequency and Fermi velocity", "method": {"name": "r²SCAN", "program": "The DFT code and BoltzTraP2 26.3.1", "known_error": "In our tests on 28 metals, its plasma frequencies missed the measured ones by 13% in the median and were mostly too high, most of all in the magnets Fe and FeSn, at 1.7 and 2.6 times the measured."}, "notes": ["BoltzTraP2 interpolated the bands from 473 irreducible k-points. The sums over the Fermi surface are at 300 K, without spin–orbit coupling. The plasma frequency is Drude's, unscreened. All electrons are taken to have one mean free path λ, which isn't calculated. Correlations that make electrons heavier are left out."], "structure": {"cell": {"a": 17.228, "b": 4.815, "c": 9.983, "beta": 124.52}, "sites": [["Sr", "2a", 0, 0, 0], ["Sr", "4i", 0.2921, 0, 0.2936], ["Ag", "2c", 0, 0, 0.5], ["Ag", "4i", 0.138, 0, 0.4146], ["Ag", "4i", 0.3458, 0, 0.9957], ["Ag", "4i", 0.4947, 0, 0.6556], ["Sb", "4i", 0.1296, 0, 0.8368], ["Sb", "4i", 0.3474, 0, 0.7148]], "relaxed_in": "r²SCAN", "starting_structure": "a calculated one from the Alexandria database"}, "values": {"plasma_frequency_eV": 2.06, "rms_fermi_velocity_1e5_m_per_s": 5.62, "resistivity_times_mean_free_path_1e-16_ohm_m2": 68.0, "lowest_plasma_frequency_eV": 1.14, "highest_plasma_frequency_eV": 3.06, "resistivity_times_mean_free_path_along_best_axis_1e-16_ohm_m2": 33.1, "resistivity_times_mean_free_path_along_worst_axis_1e-16_ohm_m2": 171}, "ground_state": {"method": "r²SCAN", "program": "dft", "energy_above_hull_meV_per_atom": 62, "magnetic_order": "none"}, "notes_on_the_results": {"notes": ["The plasma frequency is 3.06 eV along b, 1.42 at 5° from the normal to the ab plane and 1.14 at 5° from a, with a root mean square of 2.06. On their own k-mesh, these sums have 0.12 states per eV and atom at the Fermi level.", "The resistivity times λ is 33.1 × 10⁻¹⁶ Ω m² along b, 125 at 7° from the normal to the ab plane and 171 at 7° from a, with a harmonic mean of 68.0."]}, "run_times": {"this_property": ["r²SCAN single point with band energies, 5 runs (14 atoms, 135 k-points): from 10 s (bands at 69 k-points) to 96 s (bands at 320 k-points) on 16 vCPUs, summing to 5.0 min.", "BoltzTraP2, band interpolation and Boltzmann transport, 3 runs (14 atoms, 4 bands): from 3 s (69 irreducible k-points) to 3 s (473 irreducible k-points) on 4 vCPUs (AMD EPYC), summing to 9 s.", "Together these used 80 vCPU-minutes."]}}